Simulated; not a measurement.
{"step": "HCHO* → HCO* + H*", "covered_by": "N(CH3)2*, 5 in the cell, or 4.5 a nm²", "face": "Mo(110)", "about": "Part of a network of reactions for the thermal atomic layer deposition of Mo on itself. The slab was cut from the crystal at rev-vdW-DF2's lattice (a = 3.149 Å), and is 6.7 Å thick, with its lowest 50% of atoms held. In rev-vdW-DF2's tests of this slab with Cl, CO and an adatom, a finer k-mesh than the energies' moved an energy of adsorption by up to 0.03 eV (1.5%), a wider cell (where the site was the same) by 0.02 eV (0.8%), and more held layers by 0.02 eV (0.9%), where the percentages are of those energies' mean size. ", "method": "Plane-wave PAW DFT in our DFT code. rev-vdW-DF2 made the structures and vibrations, from starts that learned potentials proposed, and r²SCAN+rVV10, optB88-vdW and RPBE are single points on those structures. optB88-vdW is close kin to rev-vdW-DF2, so their agreement shows little. RPBE has no dispersion, so it binds large fragments too weakly, to the slab and to each other. A star marks what is adsorbed. Energies are electronic, with no zero-point energy unless they say so. PET-MAD ran with D3 dispersion. The slab is Mo64, with its lowest 32 atoms held, in a cell of 1.12 nm² by 25 Å, with a dipole correction. Its k-mesh is 2×2 shifted for structures and 3×3 for energies, which are extrapolated from a Gaussian smearing of 0.2 eV. Each energy had a search for lower electronic states. rev-vdW-DF2's also tested for a magnet, and the other methods have spin only where it found one. In a bond or a structure the slab's atoms are marked (s) and the layer's (l), and z is from the slab's highest atom under the layer alone. Atoms count as bonded within 1.22 times the sum of their covalent radii plus 0.1 Å, and hollows of different stacking aren't told apart. Wavenumbers are with the slab held still, so by the reduced mass the stretch of a bond to one of its atoms is too low, by up to about half where that atom is much the lighter. The layer is held still too, so the stretch of a heavy atom's bond to one of its light atoms can be several times too low. The layer's copies are spectators, and whatever the equation names is added to them. Every structure has that same count, which stay whole on the slab but are arranged anew, and its energy is taken against the layer alone, as its own search arranged it, which needn't be the lowest way. What is added can squeeze the spectators into the rest of a small cell, which can cost more than on a wide face at this coverage. Only a metal atom that is added, bare or in a complex, may bond to spectators, and not if one of its ligands is their like. Any other bond to one counts as another species, and so as another step. Whether such a layer would form, or last at a process's temperature, isn't tested here. Each reactant and product is at its lowest found, in a cell of its own with the whole layer.", "the_layer_alone_in_rev-vdW-DF2": {"copies_by_their_bonds": {"N to 2 Mo": 3, "H to 1 Mo; N to 2 Mo": 2}}, "search": "The learned potential PET-MAD began 18 scans and 40 guesses with the bonds half made, tried tops in 64 further arrangements of the spectators, and refined the lowest. DFT tried 2 of its lowest paths, and a lower one may exist. Moves between sites, of the spectators too, are taken to be faster than the step.", "known_errors": ["Against 15 barriers of small molecules on Ru, Rh, Ir and NiAl, derived from measurements (three are those of functionals that match molecular beams, one of them RPBE), the mean absolute error was 0.41 eV (46% of the mean size) in rev-vdW-DF2, 0.50 (55%) in r²SCAN+rVV10, 0.35 (39%) in optB88-vdW and 0.16 (18%) in RPBE. On average rev-vdW-DF2 put the 7 from the gas 0.56 eV (77%) too low, the 5 splittings on the surface 0.29 eV (31%) too low and the 3 recombinations 0.28 eV (22%) too high. In rev-vdW-DF2, 29 differences between them of over 0.2 eV (0.87 on average) were 58% off, and 86% had the right sign. So rev-vdW-DF2 missed our pass mark (0.2 eV and 25%, with differences under 50% off and 85% right in sign). RPBE met it. Trends between faces are barely tested. No measured case had a halogen, a precursor or a large ligand, or was on Mo or a silicide.", "That check is of clean faces. Among spectators only two values were checked, water's binding among O on Ru and CO's barrier to burning among O on Rh (with 0.44 of a layer, against the measured 0.5), and the mean absolute error was 0.18 eV (20% of the mean size) in rev-vdW-DF2, 0.33 (37%) in r²SCAN+rVV10, 0.18 (21%) in optB88-vdW and 0.27 (30%) in RPBE. These are too few for a pass.", "A lower arrangement may exist. A fragment that is no step's reactant has seldom had such a start.", "Of 161 random states and tops on covered faces, a search twice as long from another seed found one lower by over 0.1 eV for 29 (18%), by 1.12 eV at most, and only a higher one for 25. It found one for 1 of the 2 that had none.", "In 14 random cases with no spin in the narrower cells, VASP's r²SCAN+rVV10 gave the saddles' heights over their two ends within 0.008 eV of this program's on average (1.0% of their mean size), and 0.04 eV at worst."], "outcome": "The top is a saddle that was converged on DFT's forces, with a negative curvature along its mode. DFT relaxations from its two sides gave the structures before and after it. Those could stop at 0.05 eV/Å, so either may be a shelf and no true minimum.", "top_above_the_reactants_eV": {"covered": {"rev-vdW-DF2": 0.5, "r²SCAN+rVV10": 0.53, "optB88-vdW": 0.61, "RPBE": 0.58, "range": "0.11 eV, 20% of their mean size (0.11 eV without RPBE)"}, "clean": {"rev-vdW-DF2": 0.41, "r²SCAN+rVV10": 0.43, "optB88-vdW": 0.43, "RPBE": 0.42}}, "top_above_the_free_molecule_eV": {"covered": {"rev-vdW-DF2": -1.38, "r²SCAN+rVV10": -1.6, "optB88-vdW": -1.33, "RPBE": -0.17, "range": "1.43 eV, 128% of their mean size (0.27 eV without RPBE)", "signs": "agree"}, "clean": {"rev-vdW-DF2": -1.98, "r²SCAN+rVV10": -2.25, "optB88-vdW": -1.9, "RPBE": -1.15}}, "top_above_the_products_eV": {"covered": {"rev-vdW-DF2": 1.02, "r²SCAN+rVV10": 1.22, "optB88-vdW": 0.96, "RPBE": 0.99, "range": "0.26 eV, 25% of their mean size (0.26 eV without RPBE)"}, "clean": {"rev-vdW-DF2": 0.87, "r²SCAN+rVV10": 0.93, "optB88-vdW": 0.88, "RPBE": 0.84}}, "reaction_energy_eV": {"covered": {"rev-vdW-DF2": -0.53, "r²SCAN+rVV10": -0.68, "optB88-vdW": -0.35, "RPBE": -0.41, "range": "0.33 eV, 67% of their mean size (0.33 eV without RPBE)", "signs": "agree"}, "clean": {"rev-vdW-DF2": -0.46, "r²SCAN+rVV10": -0.49, "optB88-vdW": -0.44, "RPBE": -0.42}}, "rise_of_the_top_from_the_clean_face_eV": {"rev-vdW-DF2": 0.6, "r²SCAN+rVV10": 0.64, "optB88-vdW": 0.57, "RPBE": 0.98, "range": "0.41 eV, 59% of their mean size (0.07 eV without RPBE)", "signs": "agree"}, "rates": {"about": "By transition-state theory, at kT/h over the highest in free energy of the top and the two sides, with no tunnelling, diffusion or count of equivalent paths. Where two fragments meet, a constant is per site, and is to be multiplied by both coverages. The adsorbate's atoms vibrate harmonically on a rigid slab, with imaginary modes and those under 50 cm⁻¹ raised to that, which understates the entropy of what is loosely bound. They leave out the layer's own vibrations and the entropy of its arrangements.", "°C": [200, 300, 400], "forward": {"rev-vdW-DF2_zero_point_change_to_the_top_eV": -0.15, "rev-vdW-DF2_prefactor_over_the_top_at_300_°C_per_s": "6.5e+12", "log10_rate_constant_per_s": {"rev-vdW-DF2": [9.1, 9.8, 10.3], "r²SCAN+rVV10": [8.7, 9.4, 10.0], "optB88-vdW": [7.8, 8.8, 9.4], "RPBE": [8.2, 9.0, 9.6], "range": [1.3, 1.0, 0.9], "range_without_RPBE": [1.3, 1.0, 0.9]}}, "backward": {"rev-vdW-DF2_zero_point_change_to_the_top_eV": -0.02, "rev-vdW-DF2_prefactor_over_the_top_at_300_°C_per_s": "7.4e+12", "log10_rate_constant_per_s": {"rev-vdW-DF2": [2.1, 4.0, 5.4], "r²SCAN+rVV10": [0.1, 2.4, 4.0], "optB88-vdW": [2.8, 4.6, 5.8], "RPBE": [2.5, 4.3, 5.6], "range": [2.7, 2.2, 1.8], "range_without_RPBE": [2.7, 2.2, 1.8]}}, "from_the_gas": {"about": "Of an ideal gas that is trapped at every collision, and then either leaves or takes this step, on 15 sites a nm². It assumes a free way to where the path begins, which may be a ready hole in the layer, so the real chance may be orders of magnitude lower.", "collisions_per_site_and_s_at_10_Pa": [15000.0, 13000.0, 12000.0], "log10_chance_per_collision_if_the_way_in_is_free": {"rev-vdW-DF2": [0.0, 0.0, 0.0], "r²SCAN+rVV10": [0.0, 0.0, 0.0], "optB88-vdW": [0.0, 0.0, 0.0], "RPBE": [-1.9, -2.2, -2.4], "range": [1.9, 2.2, 2.4], "range_without_RPBE": [0.0, 0.0, 0.0]}}}, "in_rev-vdW-DF2": {"apart": {"HCHO*": "C to 1 Mo; O to 3 Mo", "HCO*": "C to 3 Mo; O to 3 Mo", "H*": "H to 3 Mo"}, "along_the_path": {"before": {"eV_against_the_top_on_the_structures_mesh": -0.47, "parting_C1–H3_Å": 1.14, "bonded": "C to 2 Mo; H to 1 Mo; O to 2 Mo"}, "top": {"eV_against_the_top_on_the_structures_mesh": 0.0, "parting_C1–H3_Å": 1.54, "bonded": "C to 2 Mo; H to 1 Mo; O to 2 Mo"}, "after": {"eV_against_the_top_on_the_structures_mesh": -0.48, "parting_C1–H3_Å": 2.23, "bonded": "C to 2 Mo; H to 3 Mo; O to 2 Mo"}}, "at_the_top": {"bonds_to_the_slab_Å": {"C1–Mo(s)": [2.15, 2.27], "H3–Mo(s)": [1.81], "O4–Mo(s)": [2.13, 2.24]}, "own_bonds_Å": {"C1–H2": 1.11, "C1–O4": 1.37}, "bader_charge_e": -1.12, "bader_charges_e": {"C1": 0.12, "H2": 0.02, "H3": -0.17, "O4": -1.09}, "work_function_eV": {"the_layer_alone": 3.07, "with_it": 3.12}, "wavenumbers_cm-1": "1025i 218 237 293 392 539 697 789 1027 1215 1687 2896", "to_the_nearest_spectators_Å": ["H3–H(l) 1.92", "H2–H(l) 2.14", "H2–H(l) 2.81"], "structure_Å": "C1 0.00 0.00 1.40; H2 -0.53 -0.25 2.34; H3 1.26 -0.85 1.15; O4 0.59 1.24 1.47; Mo(s) 0.31 -1.21 -0.35; Mo(s) -0.66 1.40 -0.26; Mo(s) 2.14 1.36 -0.14; H(l) 2.04 -2.10 2.37; H(l) -1.24 -2.25 2.59; H(l) -3.15 0.53 2.97"}}, "doubts": ["The barrier to getting through the layer from the gas has no estimate here, and may be what limits this step."], "run_times": ["a search for a fragment's layers with the learned potential PET-MAD (136 atoms): 2,316 s on 16 vCPUs (AMD EPYC).", "anneals by molecular dynamics, and relaxations with a learned potential, and not DFT (109 atoms): 113 s on one shared H100.", "relaxations with a learned potential, and not DFT (109 atoms): 2 s on one shared H100.", "rev-vdW-DF2 relaxation of a slab in our DFT code, 5 runs (109 atoms): 74 to 192 s each on 16 vCPUs (AMD EPYC, Intel Xeon).", "rev-vdW-DF2 single point on a slab in our DFT code, with a search for lower electronic states, 3 runs (109 to 113 atoms): 50 to 343 s each on 16 vCPUs (AMD EPYC).", "a search for a fragment's poses with the learned potential PET-MAD (68 atoms): 79 s on 16 vCPUs (AMD EPYC).", "a search for a step's saddles with the learned potential PET-MAD, 2 runs (68 to 113 atoms): 468 to 2,294 s each on 16 vCPUs (AMD EPYC).", "a search for a fragment's poses among spectators with the learned potential PET-MAD (113 atoms): 1,103 s on 16 vCPUs (Intel Xeon).", "rev-vdW-DF2 search for a saddle and its ends in our DFT code, with the learned potential PET-MAD choosing the steps (113 atoms): 1,114 s on 16 vCPUs (Intel Xeon).", "r²SCAN+rVV10 single point on a slab in our DFT code, with a search for lower electronic states, 2 runs (109 to 113 atoms): 133 to 518 s each on 16 vCPUs (AMD EPYC, Intel Xeon).", "optB88-vdW single point on a slab in our DFT code, with a search for lower electronic states, 2 runs (109 to 113 atoms): 53 to 148 s each on 16 vCPUs (AMD EPYC, Intel Xeon).", "RPBE single point on a slab in our DFT code, with a search for lower electronic states, 2 runs (109 to 113 atoms): 45 to 115 s each on 16 vCPUs (AMD EPYC, Intel Xeon).", "rev-vdW-DF2 force constants of an adsorbate by finite differences in our DFT code (113 atoms): 1,274 s on 16 vCPUs (Intel Xeon)."]}